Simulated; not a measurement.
{"material": "CoAl(110) on Mg-ended MgB₂(0001) (aluminium diboride structure)", "family": "metal films on borides", "design": {"metal": "CoAl(110)", "substrate": "MgB2(0001):Mg"}, "interface": "CoAl(110) on Mg-ended MgB₂(0001) (aluminium diboride structure)", "metal_structure": "caesium chloride", "model": "A clean film on a clean face, at 0 K. It is strained to a common cell with at least six of its atoms to a layer, and never to a smaller one or a multiple of that, even where the two lattices match, so it usually meets the face at many different sites. The work of adhesion is the work to part them, or twice the metal's surface energy if that is less. The contact angle follows from it by the Young–Dupré equation.", "method": "r²SCAN+rVV10 with PAW at 450 eV, in the DFT code. The learned potential PET-MAD searched for the face's reconstruction and the film's placing, and DFT relaxed the lowest that it found, with the ceramic's lower half held and the film's outer layers rigid. There is no dipole correction. Each material's crystal and surface energy, and an insulator's band edges, were calculated once beforehand, and aren't among this design's timed runs.", "check_against_measurements": {"summary": "The work of adhesion was compared with published wetting, mostly read at second hand (Samsonov 1973, Passerone 2006 and 2007, and others). Nearly all is of liquid drops, whose works were divided by 0.78, the median ratio of the liquids' measured tensions to the calculated surface energies. On 18 pairs, changes were 1.21 J/m² off, against 1.36 for predicting none. All 18 were calculated to wet fully, though 13 were measured at over 90°, perhaps on oxidised faces. Each value is then twice the metal's surface energy, whatever the substrate. With one disputed pair, Cu on TiB₂, the method is no better than predicting no change. The height is unchecked. Those pairs are all on TiB₂, ZrB₂ and HfB₂, so the other borides are unchecked, as are films of Sb, Bi and compounds.", "properties": {"work of adhesion": {"bar": "missed, with an error in a change of 1.21 J/m² where at most 0.45 was allowed, and 55% of signs right where 80% were needed", "least_change_taken_as_resolved": "1.3 J/m²"}}}, "warnings": ["This face's ending names its highest atoms, or an ionic crystal's highest cation, which needn't make up its whole outer plane.", "The film is perfectly ordered, and none of its elements is let gather at a face. Its contact angle is only formal."], "work_of_adhesion_J_per_m2": 2.96, "work_to_part_J_per_m2": 2.96, "work_to_part_before_sides_relax_J_per_m2": 3.29, "work_to_part_by_PET_MAD_J_per_m2": 2.46, "contact_angle_degrees": 84, "metal_surface_energy_J_per_m2": 2.67, "ceramic_surface_energy_mean_of_both_faces_J_per_m2": 2.31, "first_layer_above_highest_ceramic_atom_angstrom": 2.36, "first_layer_to_nearest_ceramic_atom": {"Al–Mg": {"least_angstrom": 2.62, "mean_angstrom": 2.69}, "Al–B": {"least_angstrom": 4.2, "mean_angstrom": 4.33}, "Co–Mg": {"least_angstrom": 2.68, "mean_angstrom": 2.71}, "Co–B": {"least_angstrom": 4.07, "mean_angstrom": 4.1}}, "in_the_top_angstrom_of_a_cell_of_the_bare_face": "1 Mg", "area_angstrom2": 65.2, "film_principal_strains": [0.0264, -0.0572], "angle_as_laid_between_film_shortest_in_plane_bond_and_face_shortest_repeat_degrees": 27.0, "k_mesh": [5, 2, 1], "crystals": ["MgB₂ is indexed in P6/mmm, with a = 3.067 Å, c = 3.504 Å, as DFT relaxed it. It started from the Crystallography Open Database's entry 1000026, which PET-MAD relaxed first.", "CoAl is indexed in Pm-3m, with a = 2.818 Å, as DFT relaxed it. It started from the Materials Project's entry mp-284, which PET-MAD relaxed first."], "structure_relaxed_by_PET_MAD": {"cell_angstrom": [[4.601, -2.657, 0.0], [6.135, 10.626, 0.0], [0.0, 0.0, 28.062]], "elements": ["Mg", "Mg", "Mg", "Mg", "Mg", "Mg", "Mg", "Mg", "B", "B", "B", "B", "B", "B", "B", "B", "B", "B", "B", "B", "B", "B", "B", "B", "Mg", "Mg", "Mg", "Mg", "Mg", "Mg", "Mg", "Mg", "B", "B", "B", "B", "B", "B", "B", "B", "B", "B", "B", "B", "B", "B", "B", "B", "Mg", "Mg", "Mg", "Mg", "Mg", "Mg", "Mg", "Mg", "B", "B", "B", "B", "B", "B", "B", "B", "B", "B", "B", "B", "B", "B", "B", "B", "Al", "Al", "Al", "Al", "Al", "Al", "Co", "Co", "Co", "Co", "Co", "Co", "Al", "Al", "Al", "Al", "Al", "Al", "Co", "Co", "Co", "Co", "Co", "Co", "Al", "Al", "Al", "Al", "Al", "Al", "Co", "Co", "Co", "Co", "Co", "Co", "Al", "Al", "Al", "Al", "Al", "Al", "Co", "Co", "Co", "Co", "Co", "Co"], "positions_angstrom": [[4.541, 7.857, 14.087], [7.731, 8.069, 14.083], [3.091, 5.344, 14.056], [6.16, 5.353, 14.197], [1.593, 2.754, 14.144], [4.547, 2.558, 14.15], [6.114, 10.586, 14.2], [3.047, -0.046, 14.056], [6.127, 3.542, 12.469], [4.609, 6.188, 12.407], [4.602, 0.877, 12.43], [3.074, 3.542, 12.426], [9.214, 8.85, 12.407], [1.528, 0.888, 12.469], [7.668, 6.202, 12.456], [6.128, 8.851, 12.46], [7.659, 4.427, 12.408], [6.141, 7.084, 12.456], [6.135, 1.776, 12.427], [4.608, 4.42, 12.467], [4.61, -0.89, 12.468], [3.063, 1.766, 12.43], [9.205, 7.075, 12.46], [1.527, -0.88, 12.407], [4.602, 7.971, 10.706], [7.668, 7.969, 10.706], [3.067, 5.313, 10.702], [6.135, 5.314, 10.706], [1.533, 2.657, 10.706], [4.601, 2.658, 10.706], [-0.0, 0.0, 10.706], [3.067, 0.001, 10.702], [6.135, 3.542, 8.992], [4.601, 6.199, 8.992], [4.601, 0.886, 8.992], [3.068, 3.542, 8.992], [3.068, -1.771, 8.992], [1.534, 0.886, 8.992], [7.669, 6.199, 8.992], [6.135, 8.855, 8.992], [7.669, 4.428, 8.992], [6.135, 7.084, 8.992], [6.135, 1.771, 8.992], [4.601, 4.428, 8.992], [4.601, -0.886, 8.992], [3.068, 1.771, 8.992], [9.202, 7.084, 8.992], [1.534, -0.886, 8.992], [4.607, 7.968, 7.206], [7.675, 7.968, 7.206], [3.073, 5.312, 7.206], [6.141, 5.312, 7.206], [1.54, 2.655, 7.206], [4.607, 2.655, 7.206], [0.006, -0.001, 7.206], [3.073, -0.001, 7.206], [6.137, 3.537, 5.5], [4.603, 6.194, 5.5], [4.603, 0.88, 5.5], [3.069, 3.537, 5.5], [9.204, 8.85, 5.5], [1.536, 0.88, 5.5], [7.671, 6.194, 5.5], [6.137, 8.85, 5.5], [7.684, 4.431, 5.5], [6.15, 7.087, 5.5], [6.15, 1.774, 5.5], [4.616, 4.431, 5.5], [4.616, -0.882, 5.5], [3.082, 1.774, 5.5], [9.217, 7.087, 5.5], [1.548, -0.882, 5.5], [15.988, 11.783, 16.516], [13.946, 8.249, 16.645], [17.985, 15.244, 16.577], [13.657, 13.061, 16.65], [11.611, 9.516, 16.518], [15.751, 16.687, 16.566], [15.806, 14.212, 16.463], [13.801, 10.654, 16.466], [11.802, 7.09, 16.467], [18.186, 12.84, 16.466], [16.106, 9.322, 16.466], [14.02, 5.81, 16.464], [16.993, 13.523, 18.495], [14.952, 9.989, 18.513], [12.904, 6.44, 18.532], [14.696, 14.856, 18.53], [12.646, 11.307, 18.515], [10.605, 7.773, 18.494], [14.831, 12.414, 18.597], [12.769, 8.882, 18.596], [16.867, 15.962, 18.588], [17.114, 11.096, 18.597], [15.086, 7.544, 18.596], [19.169, 14.633, 18.588], [15.973, 11.754, 20.569], [13.928, 8.212, 20.569], [18.018, 15.296, 20.569], [13.672, 13.082, 20.569], [11.627, 9.54, 20.569], [15.717, 16.624, 20.569], [15.845, 14.189, 20.569], [13.8, 10.647, 20.569], [11.755, 7.105, 20.569], [18.146, 12.861, 20.569], [16.1, 9.319, 20.569], [14.056, 5.777, 20.569], [16.995, 13.525, 22.562], [14.95, 9.983, 22.562], [12.905, 6.441, 22.562], [14.695, 14.853, 22.562], [12.65, 11.311, 22.562], [10.605, 7.769, 22.562], [14.822, 12.418, 22.562], [12.777, 8.876, 22.562], [16.867, 15.96, 22.562], [17.123, 11.09, 22.562], [15.078, 7.548, 22.562], [19.168, 14.632, 22.562]]}, "structure_relaxed_by_DFT": {"cell_angstrom": [[4.601, -2.657, 0.0], [6.135, 10.626, 0.0], [0.0, 0.0, 28.062]], "elements": ["Mg", "Mg", "Mg", "Mg", "Mg", "Mg", "Mg", "Mg", "B", "B", "B", "B", "B", "B", "B", "B", "B", "B", "B", "B", "B", "B", "B", "B", "Mg", "Mg", "Mg", "Mg", "Mg", "Mg", "Mg", "Mg", "B", "B", "B", "B", "B", "B", "B", "B", "B", "B", "B", "B", "B", "B", "B", "B", "Mg", "Mg", "Mg", "Mg", "Mg", "Mg", "Mg", "Mg", "B", "B", "B", "B", "B", "B", "B", "B", "B", "B", "B", "B", "B", "B", "B", "B", "Al", "Al", "Al", "Al", "Al", "Al", "Co", "Co", "Co", "Co", "Co", "Co", "Al", "Al", "Al", "Al", "Al", "Al", "Co", "Co", "Co", "Co", "Co", "Co", "Al", "Al", "Al", "Al", "Al", "Al", "Co", "Co", "Co", "Co", "Co", "Co", "Al", "Al", "Al", "Al", "Al", "Al", "Co", "Co", "Co", "Co", "Co", "Co"], "positions_angstrom": [[4.55, 7.883, 14.137], [7.715, 8.052, 14.134], [3.086, 5.347, 14.096], [6.153, 5.348, 14.226], [1.578, 2.738, 14.19], [4.553, 2.577, 14.194], [6.115, 10.596, 14.227], [3.043, -0.041, 14.097], [6.131, 3.541, 12.495], [4.61, 6.191, 12.466], [4.605, 0.878, 12.481], [3.075, 3.54, 12.48], [9.212, 8.849, 12.466], [1.532, 0.887, 12.494], [7.671, 6.2, 12.49], [6.133, 8.85, 12.493], [7.656, 4.432, 12.466], [6.133, 7.088, 12.49], [6.128, 1.778, 12.48], [4.601, 4.425, 12.494], [4.602, -0.886, 12.494], [3.057, 1.772, 12.481], [9.197, 7.081, 12.494], [1.522, -0.879, 12.466], [4.601, 7.969, 10.731], [7.668, 7.969, 10.73], [3.067, 5.313, 10.728], [6.134, 5.313, 10.733], [1.533, 2.656, 10.733], [4.6, 2.656, 10.733], [-0.001, -0.001, 10.733], [3.066, -0.001, 10.728], [6.135, 3.542, 8.992], [4.601, 6.199, 8.992], [4.601, 0.886, 8.992], [3.068, 3.542, 8.992], [3.068, -1.771, 8.992], [1.534, 0.886, 8.992], [7.669, 6.199, 8.992], [6.135, 8.855, 8.992], [7.669, 4.428, 8.992], [6.135, 7.084, 8.992], [6.135, 1.771, 8.992], [4.601, 4.428, 8.992], [4.601, -0.886, 8.992], [3.068, 1.771, 8.992], [9.202, 7.084, 8.992], [1.534, -0.886, 8.992], [4.607, 7.968, 7.206], [7.675, 7.968, 7.206], [3.073, 5.312, 7.206], [6.141, 5.312, 7.206], [1.54, 2.655, 7.206], [4.607, 2.655, 7.206], [0.006, -0.001, 7.206], [3.073, -0.001, 7.206], [6.137, 3.537, 5.5], [4.603, 6.194, 5.5], [4.603, 0.88, 5.5], [3.069, 3.537, 5.5], [9.204, 8.85, 5.5], [1.536, 0.88, 5.5], [7.671, 6.194, 5.5], [6.137, 8.85, 5.5], [7.684, 4.431, 5.5], [6.15, 7.087, 5.5], [6.15, 1.774, 5.5], [4.616, 4.431, 5.5], [4.616, -0.882, 5.5], [3.082, 1.774, 5.5], [9.217, 7.087, 5.5], [1.548, -0.882, 5.5], [15.989, 11.781, 16.597], [13.948, 8.247, 16.694], [17.984, 15.237, 16.644], [13.656, 13.054, 16.697], [11.611, 9.511, 16.599], [15.753, 16.686, 16.637], [15.799, 14.214, 16.518], [13.8, 10.65, 16.529], [11.806, 7.08, 16.519], [18.192, 12.833, 16.52], [16.104, 9.318, 16.529], [14.01, 5.807, 16.517], [16.995, 13.524, 18.552], [14.954, 9.988, 18.57], [12.906, 6.44, 18.586], [14.697, 14.856, 18.585], [12.649, 11.308, 18.572], [10.607, 7.772, 18.551], [14.831, 12.416, 18.639], [12.771, 8.88, 18.639], [16.868, 15.961, 18.634], [17.117, 11.096, 18.639], [15.086, 7.544, 18.638], [19.17, 14.633, 18.634], [15.974, 11.755, 20.625], [13.929, 8.213, 20.625], [18.019, 15.297, 20.625], [13.673, 13.083, 20.625], [11.628, 9.541, 20.625], [15.718, 16.625, 20.625], [15.846, 14.19, 20.625], [13.801, 10.648, 20.625], [11.756, 7.106, 20.625], [18.146, 12.862, 20.625], [16.102, 9.32, 20.625], [14.056, 5.778, 20.625], [16.996, 13.526, 22.617], [14.951, 9.984, 22.617], [12.906, 6.442, 22.617], [14.696, 14.854, 22.617], [12.651, 11.312, 22.617], [10.606, 7.77, 22.617], [14.823, 12.419, 22.617], [12.778, 8.877, 22.617], [16.868, 15.961, 22.617], [17.124, 11.091, 22.617], [15.079, 7.549, 22.617], [19.169, 14.633, 22.617]]}, "run_times": ["search of a film's placings with PET-MAD (120 atoms): 43 s on 16 vCPUs (AMD EPYC).", "r²SCAN+rVV10 relaxation of a slab, 5 runs (48 to 120 atoms): 76 to 147 s each on 16 vCPUs (AMD EPYC, Intel Xeon)."]}